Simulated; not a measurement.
{"formula": "KBrF6", "space_group": "R-3m", "property": "Bader charges", "method": {"name": "r²SCAN, with Bader's analysis of the density", "program": "our DFT code", "known_error": "In our tests on over 100 crystals, our DFT code's and VASP's mean charges of an element differed by 0.01 e in the median, and by about 0.3 e at most, in perchlorates, where our DFT code's match a calculation with all the electrons."}, "notes": ["A Bader charge is not an oxidation state: in a salt it's usually smaller, and in an alloy it also counts how the atoms share the space.", "Our own script averages the atoms' charges, and gives any maximum of the density on a bond between two like atoms of a non-metal or metalloid to those atoms.", "The remaining notes are on the crystal's structure and ground state.", "The gap of a halide in r²SCAN is typically 25 to 35% too narrow, by our tests."], "structure": {"cell": {"a": 7.581, "c": 7.284}, "sites": [["K", "3a", 0, 0, 0], ["Br", "3b", 0, 0, 0.5], ["F", "18h", 0.1149, 0.8851, 0.6538]], "relaxed_in": "r²SCAN", "starting_structure": "a calculated one from the Materials Cloud three-dimensional crystals database, as copied in the data set Massive Atomic Diversity"}, "values": {"mean_charges_e": {"K": 0.93, "Br": 2.42, "F": -0.56}, "mean_basin_volumes_Å3": {"K": 19.4, "Br": 9.1, "F": 15.4}}, "ground_state": {"method": "r²SCAN", "program": "our DFT code", "energy_above_hull_meV_per_atom": 0, "magnetic_order": "none"}, "run_times": {"this_property": ["Our DFT code, r²SCAN single point with Bader charges (8 atoms, 320 k-points): 6 s on 4 vCPUs (AMD EPYC)."]}}